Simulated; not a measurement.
{"material": "amorphous SiO₂/largely crystalline HfO₂ with an oxide layer of 75% W and 25% Mo", "family": "dipole layers between amorphous silica and largely crystalline hafnia", "design": {"dopant": "W", "codopant": "Mo", "share": 25}, "added_cations_1e14_per_cm2": {"Mo": 1.81, "W": 5.44}, "method": "Learned potentials made this structure. NEP89 quenched the two films, and PET-MAD relaxed them, and then, with every mass set to 25 u, melted the middle of the stack at 5000 K, held it at 3200 K for 4.5 ps, cooled it to 1400 K in 9 ps and then to 100 K, and relaxed it. r²SCAN at 500 eV (PAW, Γ point, dipole correction) then relaxed it for up to 12 steps, towards 0.12 eV/Å. Atoms tagged 0 stayed where the potentials put them, and those tagged 2 moved as one body. The undoped stacks' and crystalline oxides' values were calculated beforehand in the DFT code, with the same PAW files. A threshold shift is the vacuum step of a blank, which is the same stack with a layer of HfO₂, less this stack's.", "check_against_measurements": "This method missed its check: for six elements, differences between mean shifts were 0.32 V off, where 0.25 was allowed and predicting no change gives 0.44. That supports a large change's direction, and not its size. The other quantities are unchecked. No measured shift was compared for Mo. No measured shift was compared for W.", "limits": "There is no silicon channel, gate metal or fixed charge, and the layer was put at the interface by hand. The potentials have no explicit long-range electrostatics. PET-MAD's energies favour large dipoles more than r²SCAN's do, so it probably exaggerates differences between layers. The slab's free faces can set its gap. The melt's height is fixed by an assumed volume for each oxide, which the added thickness mostly repeats.", "note": "This is one small glass. Its step scatters from glass to glass by 0.6 to 1.2 V, depending on the layer, so only the mean of many is a prediction. A state's shares are as the DFT code divides it among the atoms, and another division would give other shares.", "zero_of_the_shifts": "The blank only adds HfO₂ to HfO₂, which should shift nothing, yet its vacuum step lies 0.26 ± 0.05 V from that of the stack with no layer, for an unknown cause. So the zero of these shifts is unsure by about that much, and those from the blank were mostly more negative than the measured ones. This layer's mean shift is negative from the blank and positive from the stack with no layer, so the calculation doesn't show which way it moves a threshold.", "threshold_shift_of_all_cells_V": {"mean": -0.197, "standard_error": 0.074, "cells": 125, "mean_from_the_stack_with_no_layer": 0.069}, "r2SCAN": {"vacuum_step_hafnia_less_silica_eV": -0.629, "slab_gap_eV": 2.169, "highest_filled_state_shares": {"O": 0.95, "Si": 0.0, "Hf": 0.05, "W": 0.0, "Mo": 0.0}, "lowest_empty_state_shares": {"O": 0.35, "Si": 0.01, "Hf": 0.01, "W": 0.07, "Mo": 0.56}, "threshold_shift_V": -1.052, "largest_force_left_eV_per_angstrom": 0.281, "dopants": {"Mo": {"effective_coordination_number": 4.17, "oxygen_bond_angstrom": 1.814, "share_of_its_oxygens_on_Si": 0.22, "share_of_its_oxygens_on_Hf": 0.22}, "W": {"effective_coordination_number": 4.29, "oxygen_bond_angstrom": 1.814, "share_of_its_oxygens_on_Si": 0.23, "share_of_its_oxygens_on_Hf": 0.31}}, "Si_O_Si_bridges": 44, "oxygens_on_one_Si": 8, "O_O_bonds": 0}, "structure_from_the_learned_potentials": {"cell_angstrom": [10.5, 10.5, 31.0], "elements": "O O Si O O Si O Si Si O O O Si O O O O O O O O O O Si O O O O O Si Si O Si Si O O O O Si O O O O Si Si O Si Si Si O O Si Si O Si O O O Si O O O Si O Si O O Si O O O Si O O Hf O O O Hf O Hf O O O O O O Hf O O Hf O O O O O Hf O Hf O Hf O Hf O Hf Hf O Hf Hf Hf O Hf O O Hf O O Hf O Hf O Hf O O O O O O O O Hf Hf O Hf O O O O Hf O Hf O O O O W O Mo O O Mo O W W O O O O O O O O O W O O O O W O O O W O O O", "tags": "10111001000001111011110001100110010111100010001010000010110100100001101012122121121112211211112112221122221222212121212211221221111211122221121211111111111111111111111111111111", "positions_angstrom": [[6.705, 7.474, 11.347], [4.267, 9.809, 8.82], [2.25, 1.158, 11.175], [0.086, 6.586, 15.734], [3.097, 1.016, 12.548], [1.011, 0.326, 6.773], [6.202, 9.382, 6.9], [8.056, 0.295, 12.081], [4.406, 6.244, 7.242], [1.91, 1.123, 5.672], [3.037, 5.492, 7.633], [6.726, 3.792, 5.212], [10.164, 8.204, 6.66], [1.118, 6.519, 10.004], [9.522, 0.891, 12.321], [3.9, 8.438, 12.211], [9.008, 3.332, 11.419], [7.624, 4.59, 7.63], [2.037, 10.073, 10.638], [10.459, 2.942, 13.601], [0.961, 2.088, 11.269], [3.161, 1.494, 9.858], [8.337, 10.475, 7.891], [10.288, 6.881, 9.202], [7.386, 8.302, 8.939], [2.0, 4.082, 9.396], [8.226, 9.535, 11.1], [5.408, 3.419, 7.494], [9.9, 5.67, 8.196], [3.703, 6.817, 12.214], [7.44, 9.111, 14.598], [10.489, 1.35, 7.479], [3.357, 1.663, 6.198], [2.06, 5.294, 10.45], [8.288, 2.269, 6.559], [10.424, 5.835, 13.237], [3.456, 6.065, 10.79], [1.592, 4.566, 11.825], [7.879, 8.109, 10.447], [9.252, 4.658, 5.708], [2.946, 2.609, 7.479], [0.332, 9.541, 6.047], [7.651, 6.04, 13.258], [2.288, 4.052, 7.808], [7.985, 3.82, 6.24], [8.599, 2.178, 9.194], [7.804, 2.724, 10.482], [4.647, 9.438, 7.279], [2.868, 10.478, 9.263], [0.233, 6.815, 6.025], [1.908, 10.267, 7.997], [6.268, 4.406, 8.483], [8.918, 1.454, 7.797], [4.84, 5.424, 5.876], [1.489, 5.305, 13.253], [10.433, 8.205, 8.275], [5.037, 6.147, 12.824], [6.66, 3.776, 9.948], [7.622, 9.087, 7.554], [9.168, 7.135, 10.358], [4.16, 0.255, 6.426], [5.475, 5.844, 8.45], [10.126, 2.368, 12.133], [4.175, 7.852, 7.032], [10.364, 5.351, 6.664], [8.543, 8.26, 6.501], [1.026, 4.237, 6.807], [6.389, 6.991, 12.856], [8.738, 4.828, 15.352], [4.233, 2.712, 5.282], [7.173, 1.474, 11.343], [5.255, 3.833, 5.897], [8.485, 6.077, 20.142], [6.679, 0.768, 25.727], [6.91, 2.339, 21.686], [6.682, 4.268, 25.737], [1.428, 0.766, 25.728], [9.837, 10.019, 17.189], [2.724, 9.508, 25.359], [10.498, 7.732, 18.438], [6.969, 6.001, 21.592], [9.45, 2.516, 23.968], [7.96, 0.704, 21.404], [9.167, 1.635, 18.398], [5.602, 4.264, 22.075], [9.121, 7.768, 25.78], [6.728, 6.014, 23.776], [4.35, 4.197, 20.384], [3.21, 5.885, 20.143], [6.724, 9.518, 23.77], [1.918, 6.017, 21.718], [0.418, 0.84, 22.159], [2.848, 7.881, 21.684], [5.687, 5.987, 20.135], [6.728, 2.524, 23.774], [8.478, 6.568, 17.324], [9.73, 4.477, 20.445], [1.476, 6.012, 23.776], [2.726, 2.512, 25.361], [6.68, 7.769, 25.729], [6.816, 9.613, 21.652], [8.081, 3.993, 21.459], [7.976, 9.514, 25.354], [4.196, 9.51, 23.968], [0.062, 0.766, 24.254], [7.977, 2.514, 25.358], [5.593, 7.652, 22.104], [7.976, 6.015, 25.361], [2.725, 6.01, 25.363], [0.061, 7.765, 24.255], [3.87, 7.762, 25.786], [4.202, 0.755, 20.318], [3.874, 4.26, 25.788], [5.482, 0.762, 22.16], [5.31, 7.762, 24.258], [0.327, 7.821, 22.153], [4.199, 6.012, 23.975], [1.124, 9.636, 18.348], [1.428, 7.762, 25.731], [0.065, 4.265, 24.258], [0.476, 6.073, 20.331], [1.56, 9.66, 21.644], [9.121, 0.762, 25.779], [9.448, 9.516, 23.962], [4.324, 7.565, 18.279], [3.869, 0.757, 25.781], [1.479, 2.522, 23.774], [6.901, 1.56, 17.403], [0.315, 4.226, 22.13], [0.448, 2.86, 19.913], [4.392, 7.615, 20.341], [5.315, 4.264, 24.262], [5.352, 9.494, 20.246], [1.71, 2.475, 21.673], [2.88, 0.715, 21.86], [4.201, 2.515, 23.974], [1.474, 9.513, 23.772], [9.124, 4.263, 25.782], [5.31, 0.762, 24.256], [8.055, 8.008, 21.61], [9.7, 7.732, 20.504], [1.432, 4.265, 25.736], [1.847, 6.02, 17.543], [9.449, 6.015, 23.972], [7.542, 10.337, 13.542], [3.093, 7.192, 17.021], [1.305, 1.118, 18.094], [0.996, 2.814, 15.185], [4.151, 9.906, 14.737], [0.11, 9.522, 20.141], [10.13, 6.252, 17.44], [2.644, 9.732, 19.746], [8.179, 0.111, 17.557], [3.186, 9.789, 13.339], [2.872, 4.218, 21.963], [10.013, 2.296, 16.173], [2.157, 8.757, 16.876], [6.282, 8.155, 13.977], [3.112, 2.537, 20.153], [3.865, 6.733, 15.567], [4.217, 0.977, 18.2], [1.624, 9.311, 13.823], [4.783, 3.887, 18.279], [5.183, 2.302, 17.494], [10.001, 4.497, 18.236], [1.519, 3.398, 16.93], [8.7, 8.045, 14.653], [1.848, 4.4, 14.525], [9.096, 6.203, 14.399], [2.425, 6.593, 13.175], [5.688, 2.321, 20.122], [7.778, 9.66, 18.928], [0.232, 2.547, 18.041], [7.333, 9.742, 16.09], [4.684, 2.472, 15.876], [1.936, 1.449, 14.995]]}, "structure_after_r2SCAN": {"cell_angstrom": [10.5, 10.5, 31.0], "elements": "O O Si O O Si O Si Si O O O Si O O O O O O O O O O Si O O O O O Si Si O Si Si O O O O Si O O O O Si Si O Si Si Si O O Si Si O Si O O O Si O O O Si O Si O O Si O O O Si O O Hf O O O Hf O Hf O O O O O O Hf O O Hf O O O O O Hf O Hf O Hf O Hf O Hf Hf O Hf Hf Hf O Hf O O Hf O O Hf O Hf O Hf O O O O O O O O Hf Hf O Hf O O O O Hf O Hf O O O O W O Mo O O Mo O W W O O O O O O O O O W O O O O W O O O W O O O", "tags": "10111001000001111011110001100110010111100010001010000010110100100001101012122121121112211211112112221122221222212121212211221221111211122221121211111111111111111111111111111111", "positions_angstrom": [[6.886, 7.597, 11.512], [4.267, 9.809, 8.82], [2.159, 1.016, 11.272], [-0.264, 7.222, 16.153], [2.988, 0.767, 12.644], [1.011, 0.326, 6.773], [6.202, 9.382, 6.9], [7.935, 0.313, 12.017], [4.406, 6.244, 7.242], [1.91, 1.123, 5.672], [3.037, 5.492, 7.633], [6.726, 3.792, 5.212], [10.164, 8.204, 6.66], [1.144, 6.512, 9.975], [9.341, 0.92, 12.487], [3.916, 8.212, 12.243], [8.978, 3.316, 11.395], [7.624, 4.59, 7.63], [1.976, 9.966, 10.623], [10.152, 3.044, 13.678], [0.904, 1.983, 11.484], [3.076, 1.438, 9.969], [8.337, 10.475, 7.891], [10.288, 6.881, 9.202], [7.386, 8.302, 8.939], [1.958, 4.066, 9.404], [8.304, 9.657, 10.961], [5.408, 3.419, 7.494], [9.9, 5.67, 8.196], [3.895, 6.576, 12.257], [7.303, 9.22, 14.558], [10.489, 1.35, 7.479], [3.357, 1.663, 6.198], [1.988, 5.244, 10.512], [8.288, 2.269, 6.559], [10.728, 6.323, 13.467], [3.456, 5.863, 10.862], [1.385, 4.642, 11.91], [7.939, 8.179, 10.45], [9.252, 4.658, 5.708], [2.946, 2.609, 7.479], [0.332, 9.541, 6.047], [7.877, 6.12, 13.48], [2.288, 4.052, 7.808], [7.985, 3.82, 6.24], [8.599, 2.178, 9.194], [7.779, 2.732, 10.458], [4.647, 9.438, 7.279], [2.846, 10.446, 9.291], [0.233, 6.815, 6.025], [1.908, 10.267, 7.997], [6.268, 4.406, 8.483], [8.918, 1.454, 7.797], [4.84, 5.424, 5.876], [1.533, 5.286, 13.402], [10.433, 8.205, 8.275], [5.324, 5.999, 12.722], [6.649, 3.798, 9.94], [7.622, 9.087, 7.554], [9.195, 7.165, 10.357], [4.16, 0.255, 6.426], [5.475, 5.844, 8.45], [10.009, 2.36, 12.235], [4.175, 7.852, 7.032], [10.364, 5.351, 6.664], [8.543, 8.26, 6.501], [1.026, 4.237, 6.807], [6.578, 6.964, 12.973], [9.259, 5.036, 15.499], [4.233, 2.712, 5.282], [7.087, 1.493, 11.258], [5.255, 3.833, 5.897], [8.031, 6.078, 20.575], [6.254, 0.771, 26.164], [6.473, 2.329, 22.112], [6.257, 4.27, 26.174], [1.003, 0.769, 26.165], [9.318, 10.138, 17.608], [2.298, 9.511, 25.796], [9.813, 7.749, 18.841], [6.521, 5.972, 22.021], [9.024, 2.518, 24.405], [7.462, 0.672, 21.729], [8.618, 1.868, 18.575], [5.171, 4.281, 22.519], [8.695, 7.77, 26.217], [6.302, 6.017, 24.212], [3.899, 4.176, 20.826], [2.766, 5.879, 20.584], [6.299, 9.52, 24.207], [1.464, 6.026, 22.14], [-0.039, 0.864, 22.567], [2.386, 7.917, 22.036], [5.256, 5.96, 20.551], [6.303, 2.527, 24.21], [7.975, 6.52, 17.377], [9.288, 4.488, 20.817], [1.051, 6.015, 24.212], [2.301, 2.514, 25.798], [6.255, 7.772, 26.166], [6.313, 9.617, 22.109], [7.649, 3.966, 21.841], [7.55, 9.517, 25.791], [3.771, 9.513, 24.405], [-0.363, 0.768, 24.691], [7.551, 2.516, 25.795], [5.143, 7.626, 22.536], [7.551, 6.017, 25.798], [2.299, 6.012, 25.8], [-0.364, 7.767, 24.692], [3.444, 7.764, 26.222], [3.743, 0.777, 20.727], [3.449, 4.263, 26.224], [5.037, 0.772, 22.599], [4.885, 7.765, 24.695], [-0.113, 7.817, 22.593], [3.773, 6.015, 24.412], [0.546, 9.776, 18.779], [1.002, 7.764, 26.168], [-0.36, 4.268, 24.695], [0.04, 6.082, 20.741], [1.106, 9.696, 22.06], [8.695, 0.765, 26.216], [9.022, 9.519, 24.399], [3.807, 7.568, 18.705], [3.443, 0.759, 26.218], [1.053, 2.524, 24.211], [6.379, 1.864, 17.369], [-0.137, 4.219, 22.523], [-0.006, 2.931, 20.18], [3.966, 7.578, 20.768], [4.89, 4.267, 24.699], [4.856, 9.481, 20.689], [1.247, 2.486, 22.086], [2.442, 0.743, 22.315], [3.775, 2.517, 24.411], [1.049, 9.516, 24.208], [8.698, 4.266, 26.218], [4.884, 0.765, 24.692], [7.583, 8.045, 21.98], [9.252, 7.715, 20.953], [1.006, 4.267, 26.173], [1.27, 6.106, 17.899], [9.023, 6.018, 24.408], [7.182, 10.28, 13.329], [2.547, 7.293, 17.453], [0.762, 1.226, 18.394], [0.508, 2.866, 15.36], [3.946, 9.683, 14.829], [-0.384, 9.512, 20.574], [9.62, 6.364, 17.709], [2.088, 9.925, 20.151], [7.675, 0.402, 17.575], [3.093, 9.515, 13.37], [2.431, 4.211, 22.389], [9.555, 2.33, 16.362], [1.653, 8.879, 17.38], [6.231, 8.056, 14.128], [2.627, 2.537, 20.559], [3.264, 6.897, 15.956], [3.867, 1.003, 18.611], [1.516, 9.014, 13.768], [4.282, 3.907, 18.688], [4.62, 2.387, 17.777], [9.514, 4.622, 18.551], [0.995, 3.498, 17.139], [8.701, 8.364, 14.55], [1.571, 4.346, 14.685], [9.341, 6.528, 14.595], [2.83, 6.203, 13.388], [5.208, 2.373, 20.592], [6.917, 10.02, 18.807], [-0.254, 2.699, 18.291], [7.133, 10.03, 15.95], [3.831, 2.558, 16.282], [1.393, 1.473, 15.145]]}, "run_times": ["melt and quench of 2 cells with the learned potential PET-MAD, 64 runs (176 atoms): 2,081 to 5,469 s each on 4 vCPUs (AMD EPYC, Intel Xeon).", "r²SCAN relaxation, 127 runs (176 atoms): 154 to 815 s each on 16 vCPUs (AMD EPYC, Intel Xeon).", "HSE06 single point, 4 runs (176 atoms): 682 to 804 s each on 16 vCPUs (AMD EPYC, Intel Xeon)."]}